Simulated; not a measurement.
{"formula": "Pt2Zn3", "space_group": "C2/m", "property": "plasma frequency and Fermi velocity", "method": {"name": "r²SCAN", "program": "The DFT code and BoltzTraP2 26.3.1", "known_error": "In our tests on 28 metals, its plasma frequencies missed the measured ones by 13% in the median and were mostly too high, most of all in the magnets Fe and FeSn, at 1.7 and 2.6 times the measured."}, "notes": ["BoltzTraP2 interpolated the bands from 746 irreducible k-points. The sums over the Fermi surface are at 300 K, without spin–orbit coupling. The plasma frequency is Drude's, unscreened. All electrons are taken to have one mean free path λ, which isn't calculated. Correlations that make electrons heavier are left out."], "values": {"plasma_frequency_eV": 6.83, "rms_fermi_velocity_1e5_m_per_s": 9.15, "resistivity_times_mean_free_path_1e-16_ohm_m2": 9.94, "lowest_plasma_frequency_eV": 5.91, "highest_plasma_frequency_eV": 7.47, "resistivity_times_mean_free_path_along_best_axis_1e-16_ohm_m2": 8.66, "resistivity_times_mean_free_path_along_worst_axis_1e-16_ohm_m2": 12.2}, "structure": {"cell": {"a": 8.235, "b": 3.861, "c": 5.894, "beta": 130.32}, "sites": [["Pt", "4i", 0.4206, 0, 0.2022], ["Zn", "2a", 0, 0, 0], ["Zn", "4i", 0.1927, 0, 0.6073]], "relaxed_in": "r²SCAN", "starting_structure": "a calculated one from the Alexandria database"}, "ground_state": {"method": "r²SCAN", "program": "dft", "energy_above_hull_meV_per_atom": 62, "magnetic_order": "none"}, "notes_on_the_results": {"notes": ["The plasma frequency is 7.47 eV along b, 7.02 along [10−1] and 5.91 at 20° from the normal to the ab plane, with a root mean square of 6.83. On their own k-mesh, these sums have 0.31 states per eV and atom at the Fermi level.", "The resistivity times λ is 8.66 × 10⁻¹⁶ Ω m² along b, 9.61 at 19° from c and 12.2 at 19° from the normal to the bc plane, with a harmonic mean of 9.94."]}, "run_times": {"this_property": ["r²SCAN single point with band energies, 2 runs (5 atoms, 640 k-points): 18 s (bands at 280 k-points) and 21 s (bands at 320 k-points) on 4 vCPUs (AMD EPYC).", "r²SCAN single point with band energies (5 atoms, 640 k-points, bands at 746 k-points): 8 s on 16 vCPUs (AMD EPYC).", "BoltzTraP2, band interpolation and Boltzmann transport, 2 runs (5 atoms, 4 bands): 12 s (280 irreducible k-points) and 13 s (746 irreducible k-points) on 4 vCPUs (AMD EPYC).", "Together these used 6.4 vCPU-minutes."]}}